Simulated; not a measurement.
{"formula": "Y6C2Bi3", "space_group": "I4/mmm", "property": "optical response and colour of a metal", "method": {"name": "r²SCAN+rVV10", "program": "dft", "known_error": "In our tests on 21 metals, its reflectance near 633 nm missed the measured one by 4 percentage points in the median, but by 19 to 28 in copper, TiN and AuAl₂, and in an earlier test by 38 in VN."}, "notes": ["The spectrum is that of independent particles, without local fields or spin–orbit coupling. The free electrons' damping isn't calculated, but taken as 0.1 eV. The transitions between bands are smeared by 0.1 eV, and their lifetimes, which would smooth peaks and dips, are left out.", "A reflectance is a flat surface's at normal incidence, and the colour is that of its mirror reflection in daylight. They and ε are means over polarisations. The film is free-standing and has that mean ε, and the sunlight is AM1.5G. The sphere is far smaller than the wavelength, and a value for a range is a mean over photon energy.", "The lowest plasmon is taken as the first energy at which ε₁ rises through zero with an ε₂ under 2, or under 5 if that zero is sharp. The strongest peak of energy loss can lie far higher. Over 8 eV ε₁ often grazes zero, so the plasmon can be many eV wide, and another zero could have counted. Its energy hasn't been tested against measurement."], "structure": {"cell": {"a": 4.765, "c": 25.356}, "sites": [["Y", "4e", 0, 0, 0.3091], ["Y", "8g", 0, 0.5, 0.0848], ["C", "4e", 0, 0, 0.398], ["Bi", "2a", 0, 0, 0], ["Bi", "4e", 0, 0, 0.181]], "relaxed_in": "r²SCAN+rVV10", "starting_structure": "a calculated one from the Alexandria database"}, "values": {"unscreened_plasma_energy_of_free_electrons_eV": 1.98, "least_unscreened_plasma_energy_over_polarisations_eV": 0.88, "polarisation_of_plasmon_and_onset": "across c", "lowest_plasmon_eV": 14.35, "interband_onset_eV": null, "reflectance_percent": {"450 nm": 39, "550 nm": 40, "633 nm": 37, "650 nm": 37}, "permittivity_at_633_nm": {"ε1": 11, "ε2": 9.1}, "interband_ε2": {"0.5 eV": 17, "0.75 eV": 15, "1 eV": 9.5, "1.25 eV": 7.8, "1.5 eV": 8.0, "2 eV": 9.2, "3 eV": 13, "5 eV": 9.6}, "colour_CIELAB": {"L*": 69, "a*": -2, "b*": 0, "C*": 2}, "sunlight_absorbed_by_an_opaque_piece_percent": 62, "daylight_through_a_10_nm_film_percent": 35, "width_of_hyperbolic_range_eV": 0.0, "absorption_of_a_small_sphere_in_water_um2_per_um3": {"400 to 700 nm": 10, "700 to 1350 nm": 5.6}, "mean_interband_ε2_from_800_to_2500_nm": 11}, "ground_state": {"method": "r²SCAN+rVV10", "program": "dft", "energy_above_hull_meV_per_atom": 21, "magnetic_order": "none"}, "notes_on_the_results": {"notes": ["The free electrons' plasma energy is 1.98 eV (2.3 across c and 0.9 along c). The plasmon is given for light polarised across c, where the crystal conducts best. That polarisation's ε₁ first rises through zero at 0.69 eV, but with an ε₂ of 14 that is too damped to count as a plasmon. The lowest zero that is sharp, or has little loss, is the plasmon at 14.35 eV.", "Up to 8 eV, the mean ε₂ of the transitions between bands has a local peak of 13 at 3.1 eV. For light polarised across c, the ε₂ of the transitions between bands is already over 1 at 0.3 eV, the lowest energy that is looked at, so no onset is given. A clear window, in which it stays under 1 just above the plasmon, is looked for only where the plasmon lies under 5 eV.", "At 633 nm, depending on the polarisation, it reflects 38% across c and 36% along c, a contrast of 2 points.", "The absorption of a small sphere of it in water has no strong, clear peak between 0.5 and 5 eV, but rises to 54 μm² per μm³ by 5 eV. The sphere's plasmon needs ε₁ near −3.5 and a small ε₂.", "From 0.3 eV, the lowest energy that is looked at, to 0.68 eV, ε₁ is negative for one polarisation and positive for another, and that is the widest of several such stretches. But to count as hyperbolic it has to be larger in size than ε₂ in both, and no such range is 0.05 eV wide. Within that stretch it comes nearest at 0.42 eV, where ε is −21 + 28i across c and 16 + 22i along c."]}, "run_times": {"this_property": ["r²SCAN+rVV10 single point with independent-particle optics (11 atoms, 243 k-points, 174 bands, k·p interpolation between the k-points): 99 s on 4 vCPUs (AMD EPYC)."]}}